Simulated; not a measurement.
{"formula": "Cs2Hg2P2Se6", "space_group": "C2/m", "property": "electric field gradients and quadrupole couplings", "method": {"name": "r²SCAN+rVV10", "program": "dft", "known_error": "These runs use's own PAW data, which differ from the ground state's."}, "notes": ["The gradients are for atoms at rest. Vzz is the tensor's principal value of largest size. A coupling is the size of eQVzz/h, for the isotope's tabulated quadrupole moment Q (Stone, IAEA, INDC(NDS)-0833, 2021). A site's number counts its element's sites in the structure's order.", "Spin–orbit coupling is left out, which can move the gradients at and beside Hg. In our tests it moved some heavy elements' by next to nothing, and Bi's in Bi₂Se₃ by over half.", "We haven't compared a gradient at Hg with measurement, so the known error doesn't cover it.", "The remaining notes are on the crystal's structure and ground state.", "Without spin–orbit coupling, a narrow gap in r²SCAN+rVV10 of a compound of Sb, Te, Hg or Tl can be too wide as well as too narrow."], "structure": {"cell": {"a": 12.267, "b": 8.164, "c": 8.379, "beta": 115.17}, "sites": [["Cs", "4i", 0.1889, 0, 0.7247], ["Hg", "4g", 0, 0.1652, 0], ["P", "4i", 0.4763, 0, 0.3521], ["Se", "4i", 0.2822, 0, 0.2062], ["Se", "8j", 0.0714, 0.2773, 0.3281]], "relaxed_in": "r²SCAN+rVV10", "starting_structure": "a calculated one from the Alexandria database"}, "values": {"sites": {"Cs": {"Vzz_1e21_V_per_m2": 2.92, "asymmetry": 0.45, "isotope": "133Cs", "quadrupole_coupling_size_MHz": 0.242, "highest_NQR_line_MHz": 0.051}, "Hg": {"Vzz_1e21_V_per_m2": 46.8, "asymmetry": 0.05, "Vzz_axis": "at 86° to its shortest bond (to Se)", "isotope": "201Hg", "quadrupole_coupling_size_MHz": 438, "highest_NQR_line_MHz": 219}, "P": {"Vzz_1e21_V_per_m2": -1.68, "asymmetry": 0.1}, "Se1": {"Vzz_1e21_V_per_m2": 50.7, "asymmetry": 0.03}, "Se2": {"Vzz_1e21_V_per_m2": 43.0, "asymmetry": 0.75}}}, "ground_state": {"method": "r²SCAN+rVV10", "program": "dft", "energy_above_hull_meV_per_atom": 73, "magnetic_order": "none"}, "run_times": {"this_property": ["r²SCAN+rVV10 single point with electric field gradients (12 atoms, 100 k-points): 52 s on 4 vCPUs (Intel Xeon)."]}}